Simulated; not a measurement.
{"step": "SiFN(CH3)2* → SiN(CH3)2* + F*", "face": "hexagonal MoSi₂(10-11)", "about": "Part of a network of reactions for the thermal atomic layer deposition of MoSi2 on itself. The slab was cut from the crystal at rev-vdW-DF2's lattice (a = 4.612, c = 6.600 Å), and is 6.8 Å thick, with its lowest 45% of atoms held and Si outermost. In rev-vdW-DF2 it had the lowest surface energy, by only 0.7%, of 24 endings of 6 low-index faces that aren't polar, each in its smallest cell, at chemical potentials midway between those of the film's equilibria with its two neighbouring solids. In rev-vdW-DF2's tests of this slab with Cl, CO and an adatom, a finer k-mesh than the energies' moved an energy of adsorption by up to 0.02 eV (1.5%), a wider cell (where the site was the same) by 0.02 eV (1.3%), and more held layers by 0.03 eV (2.0%), where the percentages are of those energies' mean size. The solid MoSi2 of a cycle's reactions is the usual form, against which this one's static energy is +0.028 eV an atom in rev-vdW-DF2. The film is taken to be this form of the crystal, though it may grow in another, or be amorphous.", "method": "Plane-wave PAW DFT in our DFT code. rev-vdW-DF2 made the structures and vibrations, from starts that learned potentials proposed, and r²SCAN+rVV10, optB88-vdW and RPBE are single points on those structures. optB88-vdW is close kin to rev-vdW-DF2, so their agreement shows little, and RPBE has no dispersion, so it binds large fragments too weakly. A star marks what is adsorbed. Each fragment is alone in its cell on a clean face, where a film that grows is crowded and rough. Energies are electronic, with no zero-point energy unless they say so. The slab is Mo18Si42, with its lowest 27 atoms held, in a cell of 1.07 nm² by 25 Å, with a dipole correction. Its k-mesh is 2×2 shifted for structures and 3×3 for energies, which are extrapolated from a Gaussian smearing of 0.2 eV. Each energy had a search for lower electronic states. rev-vdW-DF2's also tested for a magnet, and the other methods have spin only where it found one. Wavenumbers are with the slab held still, so by the reduced mass the stretch of a bond to one of its atoms is too low, by up to about half where that atom is much the lighter. Reactants and products are each at their lowest found, and apart, from runs that aren't among those timed here. Atoms count as bonded within 1.22 times the sum of their covalent radii plus 0.1 Å, and hollows of different stacking aren't told apart.", "search": "The learned potential PET-MAD began 18 scans and 40 guesses with the bonds half made, and refined the lowest, which it also tried at 24 other places. Another learned potential climbed from 32 copies of the lowest tops. DFT tried 3 of the lowest paths, and a lower one may exist. Moves between sites and conformers are taken to be faster than the step. One calculator jumped between all these structures, which is the likely cause of any warning on its trajectory's energy.", "known_errors": ["Against 15 barriers of small molecules on Ru, Rh, Ir and NiAl, derived from measurements (three are those of functionals that match molecular beams, one of them RPBE), the mean absolute error was 0.41 eV (46% of the mean size) in rev-vdW-DF2, 0.50 (55%) in r²SCAN+rVV10, 0.35 (39%) in optB88-vdW and 0.16 (18%) in RPBE. On average rev-vdW-DF2 put the 7 from the gas 0.56 eV (77%) too low, the 5 splittings on the surface 0.29 eV (31%) too low and the 3 recombinations 0.28 eV (22%) too high. In rev-vdW-DF2, 29 differences between them of over 0.2 eV (0.87 on average) were 58% off, and 86% had the right sign. So rev-vdW-DF2 missed our pass mark (0.2 eV and 25%, with differences under 50% off and 85% right in sign). RPBE met it. Trends between faces are barely tested. No measured case had a halogen, a precursor or a large ligand, or was on Mo or a silicide.", "A random 162 steps were searched again on PET-MAD alone, about three times as hard and from another seed. In rev-vdW-DF2 its top was over 0.1 eV lower (about 14% of a typical barrier) in 24, and that much higher in 11. Only 10 of the lower ones were converged saddles that lead to the products, and those were at most 0.5 eV lower.", "As a test of the program alone, VASP made r²SCAN+rVV10 single points on the same structures for 1099 steps of smaller fragments without spin. Its barriers differed from our DFT code's by a mean 0.004 eV (0.6% of their mean size), and by at most 0.03."], "outcome": "The top is a saddle that was converged on DFT's forces, with a negative curvature along its mode. DFT relaxations from its two sides gave the structures before and after it. Those could stop at 0.05 eV/Å, so either may be a shelf and no true minimum.", "top_above_the_reactants_eV": {"rev-vdW-DF2": 0.84, "r²SCAN+rVV10": 0.96, "optB88-vdW": 0.81, "RPBE": 0.65, "range": "0.31 eV, 38% of their mean size (0.15 eV without RPBE)"}, "reaction_energy_eV": {"rev-vdW-DF2": 0.16, "r²SCAN+rVV10": 0.15, "optB88-vdW": 0.13, "RPBE": -0.15, "range": "0.31 eV, 210% of their mean size (0.03 eV without RPBE)", "signs": "differ, but only by RPBE's"}, "rates": {"about": "By transition-state theory, at kT/h over the highest in free energy of the top and the two sides, with no tunnelling, diffusion or count of equivalent paths. Where two fragments meet, a constant is per site, and is to be multiplied by both coverages. The adsorbate's atoms vibrate harmonically on a rigid slab, with imaginary modes and those under 50 cm⁻¹ raised to that, which understates the entropy of what is loosely bound.", "°C": [200, 300, 400], "forward": {"rev-vdW-DF2_zero_point_change_to_the_top_eV": -0.05, "rev-vdW-DF2_prefactor_over_the_top_at_300_°C_per_s": "5.0e+13", "log10_rate_constant_per_s": {"rev-vdW-DF2": [5.3, 6.8, 7.9], "r²SCAN+rVV10": [4.0, 5.8, 7.0], "optB88-vdW": [5.5, 7.0, 8.1], "RPBE": [7.3, 8.5, 9.3], "range": [3.3, 2.7, 2.3], "range_without_RPBE": [1.5, 1.2, 1.1]}}, "backward": {"rev-vdW-DF2_zero_point_change_to_the_top_eV": -0.01, "rev-vdW-DF2_prefactor_over_the_top_at_300_°C_per_s": "1.8e+12", "log10_rate_constant_per_s": {"rev-vdW-DF2": [5.2, 6.4, 7.3], "r²SCAN+rVV10": [3.8, 5.3, 6.3], "optB88-vdW": [5.1, 6.4, 7.2], "RPBE": [3.9, 5.3, 6.4], "range": [1.4, 1.1, 1.0], "range_without_RPBE": [1.4, 1.1, 1.0]}}}, "in_rev-vdW-DF2": {"apart": {"SiFN(CH3)2*": "N to 1 Si; Si to 2 Mo and 3 Si", "SiN(CH3)2*": "Si to 2 Mo and 3 Si", "F*": "F to 1 Si"}, "along_the_path": {"before": {"eV_against_the_top_on_the_structures_mesh": -0.85, "parting_Si10–F11_Å": 1.64, "bonded": "N to 1 Si; Si to 2 Mo and 3 Si"}, "top": {"eV_against_the_top_on_the_structures_mesh": 0.0, "parting_Si10–F11_Å": 1.8, "bonded": "Si to 2 Mo and 2 Si; F to 1 Si"}, "after": {"eV_against_the_top_on_the_structures_mesh": -0.77, "parting_Si10–F11_Å": 3.12, "bonded": "Si to 2 Mo and 3 Si; F to 1 Si"}}, "at_the_top": {"bonds_to_the_slab_Å": {"Si10–Mo(s)": [2.56, 2.57], "Si10–Si(s)": [2.61, 2.85], "F11–Si(s)": [2.12]}, "own_bonds_Å": {"C1–N5": 1.46, "N5–C6": 1.46, "N5–Si10": 1.74, "Si10–F11": 1.8}, "bader_charge_e": -0.29, "bader_charges_e": {"C1": 0.33, "N5": -1.43, "C6": 0.33, "Si10": 1.3, "F11": -0.88}, "work_function_eV": {"clean": 5.07, "with_it": 4.5}, "d_band_centre_of_the_bonded_atoms_when_clean_eV": -0.19, "largest_move_of_a_slab_atom_Å": 0.16, "wavenumbers_cm-1": "101i 62 76 100 159 164 170 185 207 245 332 352 399 478 650 953 1041 1073 1116 1135 1249 1390 1413 1416 1426 1440 1460 2885 2889 2935 2943 2998 3006", "structure_Å": "C1 0.00 0.00 3.00; H2 -0.50 0.88 2.56; H3 -0.78 -0.71 3.32; H4 0.56 0.33 3.89; N5 0.89 -0.63 2.02; C6 1.67 -1.71 2.62; H7 1.00 -2.48 3.04; H8 2.32 -1.33 3.43; H9 2.32 -2.19 1.87; Si10 1.49 0.20 0.62; F11 2.88 1.05 1.40; Mo(s) 2.38 -0.85 -1.54; Mo(s) 0.95 1.96 -1.18; Si(s) 3.44 1.44 -0.60; Si(s) -1.26 0.62 -0.04"}}, "run_times": ["a search for a fragment's poses with the learned potential PET-MAD (71 atoms): 1,125 s on 16 vCPUs (Intel Xeon).", "a search for a step's saddles with the learned potential PET-MAD (71 atoms): 1,099 s on 16 vCPUs (AMD EPYC).", "rev-vdW-DF2 search for a saddle and its ends in our DFT code, with the learned potential PET-MAD choosing the steps, 2 runs (71 atoms): 527 to 1,281 s each on 16 vCPUs (Intel Xeon).", "rev-vdW-DF2 relaxation of a slab in our DFT code (60 atoms): 35 s on 16 vCPUs (Intel Xeon).", "rev-vdW-DF2 single point on a slab in our DFT code, with a search for lower electronic states, 3 runs (60 to 71 atoms): 21 to 391 s each on 16 vCPUs (AMD EPYC, Intel Xeon).", "r²SCAN+rVV10 single point on a slab in our DFT code, with a search for lower electronic states, 2 runs (60 to 71 atoms): 90 to 94 s each on 16 vCPUs (AMD EPYC, Intel Xeon).", "optB88-vdW single point on a slab in our DFT code, with a search for lower electronic states, 2 runs (60 to 71 atoms): 38 to 56 s each on 16 vCPUs (Intel Xeon).", "RPBE single point on a slab in our DFT code, with a search for lower electronic states, 2 runs (60 to 71 atoms): 33 to 47 s each on 16 vCPUs (Intel Xeon).", "searches for saddles and their ends with a learned potential, and not DFT (71 atoms): 28 s on one shared H100.", "rev-vdW-DF2 force constants of an adsorbate by finite differences in our DFT code, 2 runs (71 atoms): 213 to 881 s each on 16 vCPUs (AMD EPYC, Intel Xeon)."]}